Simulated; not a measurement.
{"formula": "CaSc2O4", "space_group": "Pnma", "property": "large polarons", "method": {"name": "r²SCAN, by Fröhlich's model and Feynman's solution of it, from the band masses, the Born charges and the vibrations at Γ", "program": "dft", "known_error": "In our tests on six simple semiconductors and halides, the electrons' coupling lay within 20% of the value that follows from measurements in five (listed by Devreese, arXiv:cond-mat/0004497) and was half of it in CuCl (whose measured phonon we took from memory), and holes, edges of d or f bands and compounds of Pb, Bi or Po weren't tested."}, "notes": ["Masses are in electron masses, at the polar phonons' energy from each band edge, and α is the Fröhlich coupling. The model leaves out short-range forces, which can trap a carrier whatever its α.", "The remaining notes are on the crystal's structure and ground state.", "The gap in r²SCAN is typically 20 to 30% too narrow, by our tests."], "structure": {"cell": {"a": 9.44, "b": 3.137, "c": 11.095}, "sites": [["Ca", "4c", 0.2443, 0.25, 0.1527], ["Sc", "4c", 0.0701, 0.25, 0.3876], ["Sc", "4c", 0.0802, 0.25, 0.893], ["O", "4c", 0.08, 0.25, 0.5756], ["O", "4c", 0.2923, 0.25, 0.828], ["O", "4c", 0.3765, 0.25, 0.524], ["O", "4c", 0.478, 0.25, 0.284]], "relaxed_in": "r²SCAN", "starting_structure": "a measured one from the Crystallography Open Database"}, "values": {"electron_frohlich_coupling": 2.64, "electron_polaron_binding_meV": 212, "electron_polaron_mass_m_e": 1.9, "hole_frohlich_coupling": 4.02, "hole_polaron_binding_meV": 334, "hole_polaron_mass_m_e": null, "mean_longitudinal_polar_phonon_meV": 78}, "ground_state": {"method": "r²SCAN", "program": "dft", "energy_above_hull_meV_per_atom": 0, "magnetic_order": "none"}, "notes_on_the_results": {"notes": ["ε∞ is 4.22 and ε₀ is 20.1, and 1/ε∞ − 1/ε₀, as a mean over directions, is 0.188. The longitudinal polar modes that screen most lie at about 83 meV.", "Electrons, at Γ: the conductivity mass is 1.1, and α uses ⟨√m⟩² = 1.1. Summed over the polar modes, α is 2.64, and with a mean phonon of 77 meV the length √(ħ/2mω) is 6.7 Å. The polaron is bound by 212 meV, and its mass is 1.9. By direction and band, the masses run from about 0.64 to 1.9 or more, so one mass stands for them only roughly.", "Holes, at Γ: the conductivity mass is 2.4, and α uses ⟨√m⟩² = 2.6. Summed over the polar modes, α is 4.02, and with a mean phonon of 78 meV the length √(ħ/2mω) is 4.3 Å. The polaron is bound by 334 meV, and its mass is 6.7. By direction and band, the masses run from about 1.4 to 5.6 or more, so one mass stands for them only roughly. So heavy a carrier, with so short a length, may really be a small polaron, which this model doesn't describe. The band is no ellipsoid, and by a rough estimate its warping could change the polaron's mass by over a fifth. So the polaron's mass counts as no value.", "Each band within 0.12 eV of an edge is calculated out to 0.4 Å⁻¹ from it, and interpolated smoothly between the calculated directions. The conductivity mass is from the carriers' mean squared speed in those bands, by Boltzmann's weights. Their kT is set to two fifths of the phonons' energy, so that a parabolic band's current would be carried at that energy.", "For the coupling and the range of masses, a band is taken as a parabola in each direction, which understates α and the polaron's mass where it flattens further out. Where it doesn't reach the phonons' energy, the parabola is fitted where it comes nearest to that, and is rough. In the coupling, a split-off band counts by its Boltzmann factor at 300 K, or is left out if it's over 0.04 eV away and flat in some direction. A polaron's mass is the conductivity mass times the factor that Feynman's whole solution gives for the ellipsoid that best fits its band."]}, "run_times": {"this_property": ["r²SCAN DFPT Γ-point phonons, permittivity and Born charges with their ground state (28 atoms, 32 k-points, 192-point k-mesh for the field's response in a reduced basis): 17 min on 16 vCPUs (Intel Xeon).", "r²SCAN single point with band energies (28 atoms, 32 k-points, bands at 56 k-points): 13 s on 16 vCPUs (AMD EPYC).", "Together these used 4.6 vCPU-hours."]}}